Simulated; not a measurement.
{"formula": "Ba2Ca(PO4)2", "space_group": "C2/m", "property": "band gap", "method": {"name": "HSE06, without phonons or spin–orbit coupling, but for the values that name the coupling", "program": "dft"}, "notes": ["Coordinates of k are in the reciprocal axes of the conventional cell."], "structure": {"cell": {"a": 12.39, "b": 5.45, "c": 6.821, "beta": 104.79}, "sites": [["Ba", "4i", 0.3267, 0, 0.287], ["Ca", "2a", 0, 0, 0], ["P", "4i", 0.3517, 0, 0.7916], ["O", "4i", 0.2373, 0, 0.6348], ["O", "4i", 0.4473, 0, 0.6856], ["O", "8j", 0.141, 0.2702, 0.0716]], "relaxed_in": "r²SCAN", "starting_structure": "a calculated one, made by putting other elements into a structure from the Materials Project or the Crystallography Open Database and relaxing it with the learned potential PET-OMat"}, "values": {"band_gap_eV": 5.55, "gap_type": "indirect", "valence_top_at": "zone-boundary point k = (0.5, 0.5, −0.5)", "conduction_bottom_at": "Γ", "least_direct_gap_eV": 5.66, "least_direct_gap_at": "Γ", "band_gap_with_spin_orbit_eV": 5.55}, "ground_state": {"method": "r²SCAN", "program": "dft", "energy_above_hull_meV_per_atom": 60, "band_gap_eV": 4.47, "magnetic_order": "none"}, "notes_on_the_results": {"notes": ["Spin–orbit coupling doesn't change the gap in r²SCAN on this structure, and so is taken not to change HSE06's."], "on_the_method": {"known_error": "In our tests on crystals other than halides to which it gave 4 to 6 eV, HSE06 missed 14 measured band gaps by 0.4 eV on average, nearly always too narrow, and 28 edges of absorption by as much, either way."}}, "run_times": {"this_property": ["HSE06 single point with band energies (13 atoms, 30 k-points, bands at 5 k-points): 11 s on 16 vCPUs (AMD EPYC).", "r²SCAN+SOC single point with band energies (13 atoms, 48 k-points, with a search for the band edges over many further k-points): 12 s on 16 vCPUs (AMD EPYC).", "Together these used 6.1 vCPU-minutes.", "Of these, the runs added for a study of the band edges with spin–orbit coupling (methods run: r²SCAN+SOC) used 3.2 vCPU-minutes.", "A calculation may also rest on runs that weren't added for it."]}}